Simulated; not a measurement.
{"formula": "Ba3SnBr2", "space_group": "Immm", "property": "plasma frequency and Fermi velocity", "method": {"name": "r²SCAN+rVV10", "program": "The DFT code and BoltzTraP2 26.3.1", "known_error": "In our tests on 28 metals, its plasma frequencies missed the measured ones by 13% in the median and were mostly too high, most of all in the magnets Fe and FeSn, at 1.7 and 2.6 times the measured."}, "notes": ["BoltzTraP2 interpolated the bands from 980 irreducible k-points. The sums over the Fermi surface are at 300 K, without spin–orbit coupling. The plasma frequency is Drude's, unscreened. All electrons are taken to have one mean free path λ, which isn't calculated. Correlations that make electrons heavier are left out."], "caution": "Some of these results are doubtful; see the notes after them.", "structure": {"cell": {"a": 4.999, "b": 6.823, "c": 14.264}, "sites": [["Ba", "2a", 0, 0, 0], ["Ba", "4i", 0, 0, 0.3391], ["Sn", "2d", 0.5, 0, 0.5], ["Br", "4j", 0.5, 0, 0.1671]], "relaxed_in": "r²SCAN+rVV10", "starting_structure": "a calculated one from the Alexandria database"}, "values": {"plasma_frequency_eV": 0.76, "rms_fermi_velocity_1e5_m_per_s": 2.64, "resistivity_times_mean_free_path_1e-16_ohm_m2": 237, "lowest_plasma_frequency_eV": 0.58, "highest_plasma_frequency_eV": 0.95, "resistivity_times_mean_free_path_along_best_axis_1e-16_ohm_m2": 159, "resistivity_times_mean_free_path_along_worst_axis_1e-16_ohm_m2": 386}, "ground_state": {"method": "r²SCAN+rVV10", "program": "dft", "energy_above_hull_meV_per_atom": 35, "magnetic_order": "none"}, "notes_on_the_results": {"notes": ["The plasma frequency is 0.95 eV along a, 0.71 along b and 0.58 along c, with a root mean square of 0.76. On their own k-mesh, these sums have 0.13 states per eV and atom at the Fermi level.", "The resistivity times λ is 159 × 10⁻¹⁶ Ω m² along a, 264 along b and 386 along c, with a harmonic mean of 237.", "In this method it has few carriers, whose number rests on a slight overlap of the bands, so these figures are only rough.", "The remaining notes are on the crystal's structure and ground state.", "The ground state's bands, in r²SCAN+rVV10, touch or overlap only slightly, and that functional can close a real gap."]}, "run_times": {"this_property": ["r²SCAN+rVV10 single point with band energies (6 atoms, 192 k-points, bands at 65 k-points): 21 s on 4 vCPUs (Intel Xeon).", "r²SCAN+rVV10 single point with band energies, 6 runs (6 atoms, 192 k-points): from 8 s (bands at 162 k-points) to 27 s (bands at 980 k-points) on 16 vCPUs, summing to 93 s.", "BoltzTraP2, band interpolation and Boltzmann transport, 4 runs (6 atoms, 4 bands): from 3 s (65 irreducible k-points) to 7 s (980 irreducible k-points) on 4 vCPUs (AMD EPYC), summing to 16 s.", "Together these used 27 vCPU-minutes."]}}